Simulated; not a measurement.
{"formula": "Ba2Ti11O24", "space_group": "P1", "property": "surface energy and band edges", "of": {"face": "(1 0 -1)", "terminations": ["half a plane of O, with TiO at 0.32 Å and TiO at 0.85 Å beneath it as cut", "O, with TiO at 0.26 Å, half a plane of O at 0.66 Å and Ti at 0.87 Å beneath it as cut"]}, "method": {"name": "r²SCAN on a slab", "program": "dft"}, "notes": ["The cut isn't flat, but goes round some atoms.", "The cut breaks 13.2 Ti–O (1.94 to 2.10 Å) and 8.8 Ba–O (2.65 to 3.33 Å) bonds per nm², for the two new faces together.", "The slab's two sides differ, so its energy and stress are their means, and any pair of numbers is in the order of the terminations.", "The slab is bare and stoichiometric. A learned potential (PET-OMat) chose its cut.", "The remaining notes are on the crystal's structure and ground state.", "In a wide-gap oxide of Ti, V, Nb, Ta, Mo or W, the gap in r²SCAN is typically 0 to 15% below the measured edge of absorption, by our tests."], "caution": "Some of these results are doubtful; see the notes after them.", "structure": {"cell": {"a": 7.144, "b": 7.418, "c": 8.898, "alpha": 77.91, "beta": 77.63, "gamma": 84.85}, "sites": [["Ba", "1a", -0.0036, -0.0166, 0.0109], ["Ba", "1a", 0.0157, 0.0104, 0.4391], ["Ti", "1a", 0.2054, 0.5427, 0.7561], ["Ti", "1a", 0.2117, 0.541, 0.4204], ["Ti", "1a", 0.2197, 0.5194, 0.0925], ["Ti", "1a", 0.5, 0.1664, 0.9462], ["Ti", "1a", 0.4989, 0.1859, 0.6048], ["Ti", "1a", 0.5209, 0.1694, 0.2651], ["Ti", "1a", 0.5349, 0.8195, 0.4817], ["Ti", "1a", 0.5348, 0.8181, 0.8375], ["Ti", "1a", 0.8258, 0.4906, 0.3245], ["Ti", "1a", 0.8278, 0.4848, 0.004], ["Ti", "1a", 0.8415, 0.4577, 0.6691], ["O", "1a", 0.0464, 0.641, 0.931], ["O", "1a", 0.0474, 0.6461, 0.603], ["O", "1a", 0.0544, 0.6497, 0.2641], ["O", "1a", 0.3218, 0.3952, 0.5963], ["O", "1a", 0.3264, 0.395, 0.9247], ["O", "1a", 0.3398, 0.4068, 0.2626], ["O", "1a", 0.3632, 0.0905, 0.1489], ["O", "1a", 0.3655, 0.0658, 0.8159], ["O", "1a", 0.3735, 0.0702, 0.4731], ["O", "1a", 0.3507, 0.7287, 0.0121], ["O", "1a", 0.3564, 0.7392, 0.3896], ["O", "1a", 0.3777, 0.7274, 0.6969], ["O", "1a", 0.6486, 0.2859, 0.7236], ["O", "1a", 0.6595, 0.2865, 0.4011], ["O", "1a", 0.6694, 0.2695, 0.0569], ["O", "1a", 0.6514, 0.9482, 0.6178], ["O", "1a", 0.6678, 0.9567, 0.9271], ["O", "1a", 0.6882, 0.9641, 0.2993], ["O", "1a", 0.7062, 0.6075, 0.8319], ["O", "1a", 0.7131, 0.618, 0.4952], ["O", "1a", 0.7141, 0.6061, 0.1613], ["O", "1a", 0.9808, 0.3551, 0.8253], ["O", "1a", 0.9846, 0.3567, 0.1634], ["O", "1a", 0.9841, 0.3625, 0.4936]], "relaxed_in": "r²SCAN", "starting_structure": "a calculated one from the Materials Project", "slab": {"atoms": 185, "thickness_A": 24.7, "surface_cell": {"a": 7.42, "b": 12.55, "gamma": 78.5}}}, "values": {"mean_surface_energy_J_per_m2": null, "ionisation_energy_eV": null, "electron_affinity_eV": null}, "ground_state": {"method": "r²SCAN", "program": "dft", "energy_above_hull_meV_per_atom": 29, "magnetic_order": "none"}, "notes_on_the_results": {"notes": ["As cut, the slab has an electric field inside, from a polar cut or from charge that passes between its sides, and it wasn't relaxed. Another termination of this face needn't have one. Such a field tilts a slab's levels, and makes its energy depend on its thickness. So its figures are unreliable, and none is given as a value."], "on_the_method": {"known_error": "None applies, since it gives no value."}}, "run_times": {"this_property": ["The learned potential PET-OMat, first guess at the structure, which DFT may not use (37 atoms): 13 s on 4 vCPUs (AMD EPYC).", "The learned potential PET-OMat, screening and relaxations of candidate slabs, 8 runs: from 12 s (at most 128 atoms) to 9.4 min (at most 128 atoms, 12 faces) on 16 vCPUs (AMD EPYC), summing to 33 min.", "r²SCAN single point, 19 runs: from 17 s (37 atoms, 30 k-points) to 7.8 min (111 atoms, 56 k-points, cell with vacuum) on 16 vCPUs (AMD EPYC), summing to 54 min.", "r²SCAN single point, 2 runs (222 atoms, 28 k-points, cell with vacuum): 11 to 13 min each on 32 vCPUs (AMD EPYC).", "r²SCAN single point with band energies (37 atoms, 18 k-points, bands at 1 k-point): 12 s on 16 vCPUs (AMD EPYC).", "HSE06 single point with band energies (37 atoms, 18 k-points, bands at 5 k-points): 79 s on 16 vCPUs (AMD EPYC).", "Together these used 37 vCPU-hours.", "These runs were for 8 cuts of its faces together."]}}